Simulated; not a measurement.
{"material": "amorphous As₂₃Se₇₇", "nominal_atomic_percent": {"As": 23.0, "Se": 77.0}, "how_its_cells_were_made": "A learned potential (a NEP) cooled 6 melts of about 100 atoms (starting temperature 1200 K) at 0.7 K/ps, under 0.3 GPa, and another, PET-MAD, annealed them. VASP, in r²SCAN+rVV10 without spin, then relaxed each glass's atoms and volume at 0 K. The melts were cooled under a load, which was chosen to bring six trial glasses near their measured densities. So fast a quench leaves more disorder than a real glass has, and the composition may really crystallise or unmix.", "cell": "Number 1 of 6. One cell's values scatter about the glass's.", "atoms_in_the_cell": {"As": 22, "Se": 75}, "structure": {"method": "A learned potential's quench, last relaxed in r²SCAN+rVV10 by our DFT code.", "cubic_cell_side_angstrom": 14.371, "positions_angstrom": {"As": [[14.2, 13.71, 13.15], [6.85, 9.38, 12.38], [9.01, 6.69, 5.37], [10.38, 9.79, 11.82], [1.07, 2.24, 1.03], [10.27, 6.43, 10.59], [6.75, 1.77, 10.89], [0.07, 3.52, 6.0], [3.85, 1.88, 13.13], [0.35, 9.91, 9.93], [0.85, 9.67, 5.28], [5.76, 6.43, 3.88], [2.47, 4.66, 13.46], [6.51, 11.08, 5.97], [9.6, 13.25, 5.9], [11.6, 8.35, 3.18], [2.61, 5.23, 4.54], [9.4, 5.93, 1.84], [4.33, 9.81, 0.32], [7.23, 12.79, 9.11], [13.88, 4.31, 10.44], [7.92, 13.81, 1.86]], "Se": [[10.09, 1.23, 5.77], [6.88, 13.8, 4.0], [4.78, 10.58, 12.42], [4.59, 5.09, 2.22], [6.17, 13.09, 0.38], [5.76, 10.89, 9.4], [13.09, 2.82, 4.07], [4.87, 5.99, 11.54], [0.17, 9.56, 1.55], [5.59, 1.39, 4.12], [2.52, 6.23, 11.65], [12.06, 3.4, 9.19], [9.99, 4.96, 4.02], [1.14, 6.1, 0.44], [4.5, 12.34, 6.46], [0.99, 10.42, 12.2], [9.01, 11.78, 2.64], [11.43, 10.84, 8.21], [6.26, 2.05, 13.24], [0.73, 2.91, 13.15], [0.62, 4.44, 2.07], [12.37, 1.19, 10.0], [1.45, 3.78, 9.01], [9.19, 3.99, 13.03], [4.69, 2.56, 9.89], [12.15, 10.01, 1.56], [6.45, 9.39, 7.7], [11.49, 13.07, 7.4], [1.86, 13.34, 0.02], [10.79, 12.78, 3.82], [12.92, 14.35, 0.73], [0.6, 12.44, 2.99], [2.52, 12.93, 9.1], [3.46, 13.8, 12.75], [10.87, 13.48, 14.31], [0.42, 8.12, 3.35], [13.47, 11.36, 13.2], [6.56, 3.91, 1.63], [0.86, 1.6, 8.47], [13.6, 6.61, 9.77], [11.01, 7.59, 6.42], [11.87, 11.24, 10.51], [11.12, 9.61, 5.2], [6.5, 8.8, 0.36], [2.25, 11.16, 4.06], [4.61, 8.52, 3.39], [11.54, 6.0, 0.71], [10.29, 0.42, 10.77], [0.58, 5.89, 5.76], [9.95, 0.86, 13.06], [2.66, 9.16, 9.75], [6.49, 9.82, 3.94], [1.84, 0.41, 10.35], [4.67, 5.64, 5.85], [11.33, 3.84, 14.28], [8.5, 11.19, 12.41], [7.22, 3.08, 3.72], [6.32, 13.78, 11.12], [2.33, 2.96, 5.3], [4.58, 11.88, 1.59], [1.15, 0.14, 4.01], [8.85, 6.22, 12.54], [0.48, 11.92, 8.54], [7.44, 3.52, 7.06], [5.92, 13.98, 7.37], [3.52, 1.96, 1.13], [9.32, 8.26, 2.36], [13.45, 0.71, 5.05], [8.57, 5.53, 7.48], [9.0, 1.91, 7.77], [2.81, 8.54, 6.09], [9.4, 8.59, 9.98], [5.37, 4.79, 9.59], [2.05, 7.59, 8.11], [12.33, 7.03, 11.72]]}}, "density": {"method": "The volume that VASP's r²SCAN+rVV10 gave after the learned potential's quench.", "known_error": "It was about 4% under the measured density in 32 chalcogenide glasses and films.", "g_per_cm3": 4.24}, "thermal_conductivity": {"method": "Calculated by the harmonic theory of Allen and Feldman, in r²SCAN+rVV10 without spin, by our plane-wave PAW DFT code. That relaxed the cell's atoms again at its volume, to 0.003 eV/Å, and found its force constants by perturbation theory, at 300 eV and Γ. They were interpolated to 4×4×4 wavevectors, with the long-ranged forces of the Born charges. A mode's diffusivity sums its couplings to the others by the heat flux, and we gave that sum's delta function a Gaussian's standard deviation of 0.37 meV, which is four spacings of the lower half of the modes. The modes have Bose–Einstein statistics, and the structure is frozen at every temperature. Anharmonicity, the long free paths of sound waves, any electrons' heat and a film's interfaces are left out.", "known_error": "It usually reads low, and it failed its check on changes. For about 35 chalcogenide glasses and films at room temperature, it gave a median of about 0.75 of the measured value, and 0.6 to 1.15 for eight in ten. Most bulk selenides read about 0.7, as did Ge₂Sb₂Te₅, the best-measured film, while one laboratory's films and two Te-rich glasses mostly read high. It followed the changes among bulk Ge–Ga–Se glasses, but among like tellurides it did worse than assuming none. Other temperatures are unchecked, and many such glasses soften or crystallise below 600 K.", "at_300_k_w_per_m_k": 0.123, "along_x_y_and_z_at_300_k_w_per_m_k": [0.0976, 0.147, 0.125], "by_temperature_w_per_m_k": {"100 K": 0.113, "150 K": 0.119, "200 K": 0.121, "250 K": 0.123, "300 K": 0.123, "400 K": 0.124, "500 K": 0.124, "600 K": 0.125}}, "dielectric_response": {"method": "Perturbation theory in r²SCAN+rVV10 by our DFT code, on one shifted k-point, with the ions' part from the harmonic modes at Γ. One soft mode can dominate that part in a cell.", "known_error": "These weren't checked against measurements, and defect levels in a quenched cell's gap can inflate them. In 99 chalcogenide cells the electronic constant was a median 6% above that of a method in VASP, and the static one 9%.", "electronic_dielectric_constant": 7.27, "static_dielectric_constant": 9.16, "mean_born_charges_e": {"As": 1.54, "Se": -0.45}}, "run_times": ["r²SCAN+rVV10 relaxation, perturbation theory with a field and Allen–Feldman sums in our DFT code (97 atoms): 1,263 s on 16 vCPUs (AMD EPYC)."]}